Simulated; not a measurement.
{"material": "amorphous Hf₈₃Ti₉Ta₈ oxide", "nominal_atomic_percent": {"Hf": 27.3, "O": 67.11, "Ta": 2.63, "Ti": 2.96}, "how_its_cells_were_made": "The learned potential PET-MAD-S 1.6 cooled 6 melts of about 99 atoms (starting temperature 4000 to 4400 K) at 88 to 290 K/ps, with its pressure corrected to DFT's, to 45% of their starting temperature, and then to 300 K in a few ps. VASP, in r²SCAN+rVV10 without spin, then relaxed each glass's atoms and volume at 0 K. Springs kept the hot anions from pairing. So fast a quench leaves more disorder than a real glass has, and the composition may really crystallise or unmix.", "cell": "Number 5 of 6. One cell's values scatter about the glass's.", "atoms_in_the_cell": {"Hf": 27, "O": 65, "Ta": 2, "Ti": 3}, "structure": {"method": "A learned potential's quench, last relaxed in r²SCAN+rVV10 by our DFT code.", "cubic_cell_side_angstrom": 10.528, "positions_angstrom": {"Hf": [[8.66, 1.08, 5.32], [5.51, 6.53, 3.28], [0.48, 10.45, 2.72], [0.65, 3.31, 4.28], [6.21, 0.82, 7.72], [8.59, 5.7, 3.21], [3.45, 1.62, 9.49], [6.65, 3.87, 5.77], [6.07, 3.57, 0.47], [7.87, 8.91, 2.58], [3.52, 2.34, 6.2], [9.04, 2.54, 1.81], [9.05, 5.42, 0.07], [8.25, 6.11, 7.43], [5.83, 8.6, 5.78], [4.0, 6.21, 0.38], [2.95, 5.65, 5.19], [6.25, 0.54, 0.68], [0.57, 7.92, 0.55], [0.38, 0.4, 9.87], [6.79, 8.45, 9.43], [3.35, 9.31, 1.64], [5.69, 0.93, 3.85], [4.34, 4.98, 7.97], [1.65, 4.08, 0.05], [3.59, 9.13, 8.75], [3.71, 3.47, 2.51]], "O": [[2.6, 8.0, 10.33], [9.85, 8.95, 2.1], [10.1, 1.02, 1.16], [9.43, 7.15, 4.3], [6.71, 0.11, 5.75], [7.32, 6.91, 2.22], [5.61, 9.17, 7.78], [8.68, 9.73, 4.38], [8.61, 4.55, 6.21], [9.88, 6.43, 1.63], [7.86, 2.16, 7.08], [4.37, 7.57, 1.91], [4.91, 10.41, 2.3], [3.66, 3.11, 0.46], [0.64, 4.23, 8.02], [9.45, 10.2, 6.69], [4.29, 10.32, 10.42], [4.97, 7.58, 9.56], [2.77, 5.38, 9.42], [2.53, 5.15, 1.46], [2.36, 7.57, 4.72], [4.5, 4.39, 6.02], [9.85, 1.72, 8.77], [10.16, 9.07, 9.81], [3.42, 3.17, 8.11], [7.6, 2.12, 0.5], [1.06, 5.46, 4.15], [0.57, 9.17, 4.69], [5.5, 2.35, 2.02], [2.12, 10.51, 8.97], [5.35, 4.96, 9.7], [4.8, 6.98, 5.24], [6.4, 8.45, 3.89], [5.23, 5.08, 1.64], [5.57, 1.98, 9.62], [0.41, 6.15, 9.88], [10.21, 3.78, 0.58], [2.14, 3.71, 5.58], [4.0, 5.11, 3.64], [8.07, 6.91, 9.38], [1.82, 2.78, 2.78], [10.19, 2.45, 5.96], [7.74, 7.88, 6.5], [7.26, 2.34, 4.42], [6.86, 9.05, 0.79], [10.0, 1.47, 3.66], [10.3, 6.83, 7.18], [4.22, 2.24, 4.21], [9.51, 3.93, 3.3], [8.64, 4.46, 8.8], [1.5, 10.03, 0.97], [2.11, 0.86, 5.79], [6.37, 5.4, 7.29], [2.82, 8.81, 6.96], [1.7, 7.84, 2.28], [7.83, 4.46, 1.34], [7.15, 10.46, 9.32], [4.42, 9.96, 5.0], [5.53, 2.35, 6.55], [1.59, 2.14, 10.11], [4.17, 0.66, 7.75], [2.44, 10.17, 3.29], [2.77, 6.13, 7.17], [7.37, 0.41, 2.5], [6.85, 5.2, 4.19]], "Ta": [[9.52, 3.1, 7.65], [2.52, 9.65, 5.29]], "Ti": [[0.83, 7.28, 3.75], [1.11, 5.96, 8.09], [9.41, 8.74, 5.75]]}}, "density": {"method": "The volume that VASP's r²SCAN+rVV10 gave after the learned potential's quench.", "known_error": "It was 4% from the measured density (root mean square) in 45 oxide glasses and dense films.", "g_per_cm3": 9.06}, "thermal_conductivity": {"method": "Calculated by the harmonic theory of Allen and Feldman, in r²SCAN+rVV10 without spin, by our plane-wave PAW DFT code. That relaxed the cell's atoms again at its volume, to 0.003 eV/Å, and found its force constants by perturbation theory, at 500 eV and Γ. They were interpolated to 4×4×4 wavevectors, with the long-ranged forces of the Born charges. A mode's diffusivity sums its couplings to the others by the heat flux, and we gave that sum's delta function a Gaussian's standard deviation of 1.2 meV, which is four spacings of the lower half of the modes. The modes have Bose–Einstein statistics, and the structure is frozen at every temperature. Anharmonicity, the long free paths of sound waves, any electrons' heat and a film's interfaces are left out.", "known_error": "It usually reads low, and it failed its check on films. For about 55 bulk oxide glasses at room temperature, it gave a median 0.8 of the measured value, and 0.65 to 1.1 for eight in ten. About a quarter of those were measured as diffusivities, which we multiplied by our own heat capacities. For 19 oxide and nitride films the median was 0.8 too, but that range was 0.5 to 1.6, and it predicted the changes between one laboratory's films no better than assuming none. In–Zn and In–Ga–Zn oxides read 0.45 to 0.75, and no oxide of Hf or Zr could be checked. Other temperatures are nearly unchecked, and the cold values can be much lower still, as Si₃N₄'s was at 100 K.", "at_300_k_w_per_m_k": 0.816, "along_x_y_and_z_at_300_k_w_per_m_k": [0.791, 0.864, 0.795], "by_temperature_w_per_m_k": {"100 K": 0.397, "150 K": 0.548, "200 K": 0.666, "250 K": 0.753, "300 K": 0.816, "400 K": 0.897, "500 K": 0.942, "600 K": 0.969}}, "dielectric_response": {"method": "Perturbation theory in r²SCAN+rVV10 by our DFT code, on a shifted 2×2×2 mesh, with the ions' part from the harmonic modes at Γ. One soft mode can dominate that part in a cell.", "known_error": "These weren't themselves checked against measurements. In 356 oxide cells both constants were a median 2% above those of a method in VASP, whose static constant erred by about 25% against measured oxides. That one was 1.6 to 1.8 times too high for five of nine films with much La or Zr, and only 0.4 to 0.6 of the four highest measured constants, those of Nb₂O₅, SrTa₂O₆, LaLuO₃ and a bismuth borate.", "electronic_dielectric_constant": 4.51, "static_dielectric_constant": 19.8, "mean_born_charges_e": {"Hf": 5.02, "O": -2.49, "Ta": 6.27, "Ti": 4.53}}, "notes_on_the_results": {"remarks": ["1 of the 6 melts showed Bragg peaks at first, and ended amorphous only when cooled again, faster."]}, "run_times": ["r²SCAN+rVV10 relaxation, perturbation theory with a field and Allen–Feldman sums in our DFT code (97 atoms): 678 s on 16 vCPUs (AMD EPYC)."]}